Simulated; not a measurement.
{"material": "amorphous Hf₀.₆Ta₀.₄O₂.₂ on Ga₂AsP", "family": "amorphous insulators on silicon, germanium and other cubic channels", "design": {"channel": "Ga2AsP", "host": "Hf", "guest": "Ta", "share": 0.4, "nitrogen": 0}, "what": "one periodic stack of amorphous Hf₀.₆Ta₀.₄O₂.₂ and Ga₂AsP(001), with two interfaces", "formula": "Ga48Hf21Ta14As20O89P20", "method": "A stack is periodic, with two abrupt interfaces on Ga₂AsP(001), and has no native oxide, interlayer, hydrogen or fixed charge. Both of the channel's faces end in Ga. The insulator has just enough extra anions to take the electrons of the faces' cut bonds. The channel is an unstrained, ordered cell of eight atoms, and not a random alloy. The insulator was melted and quenched between the faces by the learned potential PET-MAD, with every mass set to 25 u, under restraints that keep the channel whole, its back bonds free of anions, the anions apart and the film unpolarised. Then r²SCAN relaxed it for up to about eight steps at one k-point, with the channel's inner planes held, and lined up the two sides by the potentials at their atoms. The insulator's edges are medians over 6 cells of the glass alone, which PET-MAD quenched and r²SCAN relaxed. They are from PBE0 with 1/ε∞ of exact exchange, in one snapshot of PET-MAD's zero-point and 300 K vibrations. The channel's edges are HSE06's at r²SCAN's lattice, with the valence edge raised as spin–orbit coupling raises r²SCAN's. The code is our DFT code, but for the channel's lattice and spin–orbit shift and the glass's ε∞, which are VASP's.", "check_against_measurements": {"summary": "This method failed its check, against internal photoemission from one group on 12 channels and photoemission from seven groups on silicon. Between channels, a change in the insulator's conduction edge over the channel's valence edge was 0.68 eV off (root mean square), where 0.5 was allowed and predicting no change gives 0.70. A change of insulator was 0.69 eV off for electrons, against 0.64, and 0.87 for holes, against 0.92. Without silica, both were about twice as far off as predicting no change. Against internal photoemission, the conduction edges of insulators other than silica lay 0.5 eV too low on silicon, on average, and 0.5 eV too high on germanium. Barriers for holes were 0.7 eV too high on average, and Al₂O₃'s and HfO₂'s on silicon 0.9 to 2.3 eV too high. Nine of the alloy channels weren't compared, SiGe among them. The channel's gap, which the barrier for electrons subtracts, is unchecked, as are the density, the permittivity and the bonds.", "properties": {}}, "caveats": ["The potential feels no long-range field, and it sets where the ions near the interface end up, and so the interface's dipole. Melting eight pairs again in r²SCAN moved their mean barriers by up to 0.7 eV, and the standard errors leave that out.", "A stack has a gap if r²SCAN gives it over 0.3 eV at its one k-point. The others are averaged in, and the mean is unsound if they are the majority.", "By our own rule, a cell is partly crystallised if its cations' strongest Bragg peak is over half a perfect crystal's. Glassy ones have 0.15 to 0.4 of it, and some lie between.", "The hybrid's gaps of these glasses can miss those of real films by about 2 eV either way. Silica's is 9.9 eV against a measured 8.9 (Afanas'ev and Stesmans, 2000)."], "this_stack": {"electron_barrier_ev": 1.566, "hole_barrier_ev": 2.529, "r2scan_gap_at_one_k_point_ev": 0.13}, "mean_of_all_stacks": {"electron_barrier_ev": 1.275, "hole_barrier_ev": 2.821, "percent_with_a_gap": 90.0}, "partly_crystallised": false, "strongest_bragg_peak_of_the_cations": 0.299, "mean_atom_of_the_channel_faces": {"bonds_to_insulator_anions": 2.0, "bonds_to_insulator_cations": 0.062, "bonds_along_the_face": 0.125, "share_with_under_four_bonds": 0.0}, "largest_force_left_ev_angstrom": 0.144, "quench_ps": 13.8, "structure_from_learned_potential": {"lattice_angstrom": [[11.115, 0.0, 0.0], [0.0, 11.115, 0.0], [0.0, 0.0, 30.145]], "sites_fractional": [["Ga", 0.0046, 0.982, 0.4669], ["Ga", 0.3013, 0.3047, 0.4546], ["Ga", 0.0259, 0.5166, 0.4578], ["Ga", 0.2354, 0.7371, 0.4581], ["Ga", 0.4763, 0.9611, 0.4607], ["Ga", 0.8024, 0.3073, 0.4674], ["Ga", 0.4676, 0.4503, 0.4537], ["Ga", 0.7927, 0.7875, 0.4624], ["P", 0.1375, 0.3824, 0.4119], ["As", 0.3791, 0.1216, 0.4169], ["P", 0.1265, 0.8775, 0.414], ["As", 0.382, 0.6248, 0.4141], ["P", 0.639, 0.3719, 0.4165], ["As", 0.8867, 0.1332, 0.4226], ["P", 0.6346, 0.8775, 0.4162], ["As", 0.8818, 0.6353, 0.4142], ["Ga", 0.0106, 0.2519, 0.3712], ["Ga", 0.2471, 0.0037, 0.3696], ["Ga", 0.0072, 0.7547, 0.3681], ["Ga", 0.2509, 0.5078, 0.3672], ["Ga", 0.513, 0.2459, 0.3708], ["Ga", 0.7511, 0.0114, 0.3721], ["Ga", 0.5116, 0.7516, 0.3698], ["Ga", 0.748, 0.5063, 0.3706], ["P", 0.125, 0.125, 0.3226], ["As", 0.375, 0.375, 0.3226], ["P", 0.125, 0.625, 0.3226], ["As", 0.375, 0.875, 0.3226], ["P", 0.625, 0.125, 0.3226], ["As", 0.875, 0.375, 0.3226], ["P", 0.625, 0.625, 0.3226], ["As", 0.875, 0.875, 0.3226], ["Ga", 0.0044, 0.0, 0.2765], ["Ga", 0.2456, 0.25, 0.2765], ["Ga", 0.0044, 0.5, 0.2765], ["Ga", 0.2456, 0.75, 0.2765], ["Ga", 0.5044, 0.0, 0.2765], ["Ga", 0.7456, 0.25, 0.2765], ["Ga", 0.5044, 0.5, 0.2765], ["Ga", 0.7456, 0.75, 0.2765], ["P", 0.125, 0.375, 0.2305], ["As", 0.375, 0.125, 0.2305], ["P", 0.125, 0.875, 0.2305], ["As", 0.375, 0.625, 0.2305], ["P", 0.625, 0.375, 0.2305], ["As", 0.875, 0.125, 0.2305], ["P", 0.625, 0.875, 0.2305], ["As", 0.875, 0.625, 0.2305], ["Ga", 0.0044, 0.25, 0.1844], ["Ga", 0.2456, 0.0, 0.1844], ["Ga", 0.0044, 0.75, 0.1844], ["Ga", 0.2456, 0.5, 0.1844], ["Ga", 0.5044, 0.25, 0.1844], ["Ga", 0.7456, 0.0, 0.1844], ["Ga", 0.5044, 0.75, 0.1844], ["Ga", 0.7456, 0.5, 0.1844], ["P", 0.125, 0.125, 0.1383], ["As", 0.375, 0.375, 0.1383], ["P", 0.125, 0.625, 0.1383], ["As", 0.375, 0.875, 0.1383], ["P", 0.625, 0.125, 0.1383], ["As", 0.875, 0.375, 0.1383], ["P", 0.625, 0.625, 0.1383], ["As", 0.875, 0.875, 0.1383], ["Ga", 0.0108, 0.9984, 0.0935], ["Ga", 0.2508, 0.2454, 0.0897], ["Ga", 0.9994, 0.5098, 0.0904], ["Ga", 0.2444, 0.7472, 0.0894], ["Ga", 0.4931, 0.0064, 0.092], ["Ga", 0.7477, 0.2491, 0.0948], ["Ga", 0.5064, 0.4954, 0.0895], ["Ga", 0.7491, 0.741, 0.0908], ["P", 0.1212, 0.3791, 0.0467], ["As", 0.3839, 0.1329, 0.0407], ["P", 0.1187, 0.8784, 0.0428], ["As", 0.3755, 0.6191, 0.04], ["P", 0.6313, 0.3595, 0.0458], ["As", 0.8849, 0.1315, 0.05], ["P", 0.6145, 0.8671, 0.0514], ["As", 0.8701, 0.6223, 0.0381], ["Ga", 0.9931, 0.2675, 0.9999], ["Ga", 0.2652, 0.9879, 0.9994], ["Ga", 0.9567, 0.7975, 0.9964], ["Ga", 0.2232, 0.5085, 0.997], ["Ga", 0.5691, 0.2288, 0.9852], ["Ga", 0.742, 0.0, 0.0172], ["Ga", 0.4859, 0.7713, 0.998], ["Ga", 0.7548, 0.4506, 0.992], ["Hf", 0.4029, 0.8919, 0.5502], ["O", 0.0243, 0.8268, 0.9375], ["O", 0.2618, 0.7523, 0.8997], ["O", 0.0916, 0.0527, 0.8611], ["Hf", 0.4883, 0.8452, 0.7806], ["Hf", 0.3785, 0.3491, 0.9054], ["O", 0.6718, 0.3324, 0.9485], ["O", 0.3636, 0.0429, 0.8622], ["O", 0.2519, 0.2508, 0.507], ["O", 0.5255, 0.9747, 0.518], ["Ta", 0.236, 0.881, 0.7449], ["O", 0.8607, 0.9243, 0.7094], ["O", 0.0634, 0.7566, 0.8431], ["O", 0.6591, 0.5975, 0.7134], ["O", 0.8725, 0.1137, 0.9361], ["O", 0.4757, 0.7234, 0.5592], ["O", 0.9043, 0.8727, 0.4951], ["O", 0.8858, 0.0698, 0.7905], ["O", 0.832, 0.6001, 0.8984], ["O", 0.312, 0.0409, 0.5712], ["O", 0.759, 0.2492, 0.5229], ["O", 0.4344, 0.2534, 0.9538], ["O", 0.8712, 0.0387, 0.5767], ["O", 0.1827, 0.844, 0.587], ["Hf", 0.799, 0.2666, 0.911], ["O", 0.6022, 0.9682, 0.8067], ["O", 0.7801, 0.5863, 0.8089], ["Ta", 0.129, 0.6453, 0.7941], ["Ta", 0.661, 0.6665, 0.9151], ["Ta", 0.7393, 0.6932, 0.7633], ["Hf", 0.9856, 0.5037, 0.6983], ["O", 0.0831, 0.7725, 0.7524], ["O", 0.7412, 0.3808, 0.8531], ["Hf", 0.4325, 0.6153, 0.842], ["O", 0.56, 0.9771, 0.904], ["Hf", 0.0403, 0.0281, 0.9217], ["O", 0.6577, 0.0814, 0.9723], ["Hf", 0.7362, 0.9996, 0.7538], ["O", 0.1012, 0.0561, 0.6112], ["O", 0.8028, 0.1393, 0.7162], ["O", 0.3986, 0.5132, 0.7276], ["O", 0.83, 0.2213, 0.6284], ["O", 0.6059, 0.1957, 0.7957], ["O", 0.2961, 0.0933, 0.6811], ["Ta", 0.5482, 0.451, 0.7134], ["O", 0.5163, 0.7459, 0.9369], ["O", 0.0174, 0.2541, 0.5572], ["O", 0.8941, 0.3682, 0.9652], ["O", 0.16, 0.8843, 0.6864], ["Hf", 0.9894, 0.7956, 0.69], ["O", 0.5577, 0.6815, 0.7887], ["O", 0.0733, 0.2077, 0.9476], ["O", 0.236, 0.2579, 0.6112], ["O", 0.2582, 0.5502, 0.8184], ["O", 0.2903, 0.7565, 0.7835], ["Hf", 0.1824, 0.1681, 0.5552], ["Hf", 0.5572, 0.8919, 0.6718], ["O", 0.6803, 0.9977, 0.6458], ["Hf", 0.1021, 0.3528, 0.907], ["O", 0.2298, 0.2833, 0.8696], ["O", 0.3973, 0.8504, 0.717], ["O", 0.7106, 0.1266, 0.8794], ["Hf", 0.4137, 0.1489, 0.7283], ["Ta", 0.6962, 0.589, 0.646], ["O", 0.0844, 0.0258, 0.5198], ["O", 0.5703, 0.4747, 0.6512], ["O", 0.6989, 0.5686, 0.5825], ["Hf", 0.2245, 0.117, 0.8176], ["O", 0.5078, 0.2892, 0.7073], ["Ta", 0.8819, 0.5052, 0.8525], ["O", 0.3953, 0.5207, 0.8954], ["Hf", 0.026, 0.9223, 0.5733], ["Hf", 0.969, 0.9217, 0.8213], ["O", 0.0482, 0.6451, 0.6668], ["Hf", 0.3887, 0.8932, 0.9066], ["Ta", 0.955, 0.1981, 0.7475], ["O", 0.2644, 0.3114, 0.7109], ["O", 0.9408, 0.3421, 0.8743], ["O", 0.1437, 0.5249, 0.7453], ["O", 0.3859, 0.8897, 0.9761], ["O", 0.1277, 0.9749, 0.7845], ["O", 0.1356, 0.6308, 0.969], ["O", 0.5999, 0.583, 0.8678], ["O", 0.8789, 0.6662, 0.7276], ["O", 0.4428, 0.8017, 0.8487], ["O", 0.8282, 0.9068, 0.9753], ["Hf", 0.2922, 0.4172, 0.767], ["O", 0.5074, 0.2732, 0.8656], ["O", 0.5541, 0.0367, 0.7206], ["Ta", 0.1118, 0.6945, 0.9123], ["O", 0.0375, 0.1472, 0.6952], ["O", 0.3412, 0.2378, 0.7849], ["O", 0.9407, 0.8783, 0.6318], ["O", 0.0001, 0.5423, 0.8092], ["O", 0.2323, 0.411, 0.9469], ["O", 0.726, 0.8197, 0.9016], ["Ta", 0.1676, 0.2462, 0.6666], ["Ta", 0.6023, 0.3531, 0.8162], ["O", 0.6763, 0.5816, 0.9676], ["O", 0.6563, 0.4102, 0.7611], ["O", 0.3423, 0.0086, 0.7737], ["O", 0.4555, 0.446, 0.8077], ["O", 0.8397, 0.5146, 0.6583], ["O", 0.0684, 0.3786, 0.6626], ["O", 0.0599, 0.5349, 0.8906], ["O", 0.8926, 0.9555, 0.88], ["O", 0.8221, 0.8379, 0.7912], ["O", 0.5271, 0.5005, 0.508], ["Hf", 0.5408, 0.0925, 0.8512], ["O", 0.0948, 0.2142, 0.7849], ["Ta", 0.8639, 0.2053, 0.5688], ["Ta", 0.7423, 0.9833, 0.919], ["Ta", 0.5956, 0.6255, 0.5382], ["O", 0.9097, 0.4219, 0.4824], ["O", 0.6526, 0.7518, 0.6467], ["O", 0.6912, 0.7127, 0.5018], ["O", 0.2127, 0.9952, 0.9402], ["Hf", 0.8435, 0.0437, 0.6538], ["O", 0.1296, 0.629, 0.4815], ["Hf", 0.2548, 0.9621, 0.632], ["O", 0.4274, 0.8983, 0.6242], ["O", 0.3413, 0.849, 0.4874], ["O", 0.6425, 0.8347, 0.7356], ["O", 0.9257, 0.3589, 0.741]]}, "structure_after_r2scan": {"lattice_angstrom": [[11.115, 0.0, 0.0], [0.0, 11.115, 0.0], [0.0, 0.0, 30.145]], "sites_fractional": [["Ga", 0.9943, 0.9836, 0.4677], ["Ga", 0.2912, 0.3028, 0.4581], ["Ga", 0.0242, 0.5164, 0.4589], ["Ga", 0.2307, 0.7397, 0.4587], ["Ga", 0.4687, 0.9621, 0.4622], ["Ga", 0.7906, 0.3128, 0.4676], ["Ga", 0.4581, 0.4459, 0.4547], ["Ga", 0.7857, 0.7886, 0.4646], ["P", 0.1329, 0.3812, 0.4117], ["As", 0.3746, 0.1228, 0.4178], ["P", 0.1202, 0.8798, 0.4147], ["As", 0.3784, 0.6258, 0.415], ["P", 0.6322, 0.3757, 0.4161], ["As", 0.8789, 0.1344, 0.4232], ["P", 0.6301, 0.8801, 0.4172], ["As", 0.8746, 0.6387, 0.4144], ["Ga", 0.0072, 0.2493, 0.3715], ["Ga", 0.2456, 0.0031, 0.3702], ["Ga", 0.0076, 0.7525, 0.3685], ["Ga", 0.2492, 0.5068, 0.3677], ["Ga", 0.5102, 0.2452, 0.3712], ["Ga", 0.7494, 0.0107, 0.3722], ["Ga", 0.511, 0.7506, 0.3707], ["Ga", 0.7462, 0.5048, 0.3704], ["P", 0.125, 0.125, 0.3226], ["As", 0.375, 0.375, 0.3226], ["P", 0.125, 0.625, 0.3226], ["As", 0.375, 0.875, 0.3226], ["P", 0.625, 0.125, 0.3226], ["As", 0.875, 0.375, 0.3226], ["P", 0.625, 0.625, 0.3226], ["As", 0.875, 0.875, 0.3226], ["Ga", 0.0044, 0.0, 0.2765], ["Ga", 0.2456, 0.25, 0.2765], ["Ga", 0.0044, 0.5, 0.2765], ["Ga", 0.2456, 0.75, 0.2765], ["Ga", 0.5044, 0.0, 0.2765], ["Ga", 0.7456, 0.25, 0.2765], ["Ga", 0.5044, 0.5, 0.2765], ["Ga", 0.7456, 0.75, 0.2765], ["P", 0.125, 0.375, 0.2305], ["As", 0.375, 0.125, 0.2305], ["P", 0.125, 0.875, 0.2305], ["As", 0.375, 0.625, 0.2305], ["P", 0.625, 0.375, 0.2305], ["As", 0.875, 0.125, 0.2305], ["P", 0.625, 0.875, 0.2305], ["As", 0.875, 0.625, 0.2305], ["Ga", 0.0044, 0.25, 0.1844], ["Ga", 0.2456, 0.0, 0.1844], ["Ga", 0.0044, 0.75, 0.1844], ["Ga", 0.2456, 0.5, 0.1844], ["Ga", 0.5044, 0.25, 0.1844], ["Ga", 0.7456, 0.0, 0.1844], ["Ga", 0.5044, 0.75, 0.1844], ["Ga", 0.7456, 0.5, 0.1844], ["P", 0.125, 0.125, 0.1383], ["As", 0.375, 0.375, 0.1383], ["P", 0.125, 0.625, 0.1383], ["As", 0.375, 0.875, 0.1383], ["P", 0.625, 0.125, 0.1383], ["As", 0.875, 0.375, 0.1383], ["P", 0.625, 0.625, 0.1383], ["As", 0.875, 0.875, 0.1383], ["Ga", 0.0088, 0.9986, 0.0935], ["Ga", 0.2527, 0.2447, 0.0903], ["Ga", 0.9995, 0.5082, 0.0907], ["Ga", 0.2458, 0.7446, 0.09], ["Ga", 0.4994, 0.001, 0.0908], ["Ga", 0.7421, 0.253, 0.0961], ["Ga", 0.505, 0.4985, 0.0896], ["Ga", 0.7483, 0.7396, 0.0902], ["P", 0.1187, 0.3717, 0.0492], ["As", 0.3814, 0.1257, 0.0398], ["P", 0.1202, 0.8732, 0.0453], ["As", 0.3682, 0.6138, 0.0398], ["P", 0.6278, 0.3619, 0.0466], ["As", 0.873, 0.1305, 0.053], ["P", 0.618, 0.8633, 0.0475], ["As", 0.8692, 0.619, 0.0377], ["Ga", 0.9866, 0.2564, 0.0044], ["Ga", 0.2529, 0.9825, 0.9986], ["Ga", 0.9672, 0.7896, 0.9982], ["Ga", 0.2094, 0.5003, 0.9971], ["Ga", 0.553, 0.2259, 0.9882], ["Ga", 0.7509, 0.9948, 0.0126], ["Ga", 0.473, 0.7698, 0.998], ["Ga", 0.7603, 0.4366, 0.9912], ["Hf", 0.3902, 0.9008, 0.5505], ["O", 0.0043, 0.8031, 0.9352], ["O", 0.2511, 0.724, 0.8973], ["O", 0.0429, 0.0221, 0.8633], ["Hf", 0.4404, 0.8338, 0.7781], ["Hf", 0.3344, 0.328, 0.906], ["O", 0.6755, 0.3101, 0.9522], ["O", 0.3176, 0.0336, 0.8652], ["O", 0.2281, 0.2539, 0.5092], ["O", 0.5131, 0.9876, 0.5198], ["Ta", 0.1898, 0.8855, 0.7421], ["O", 0.815, 0.9134, 0.707], ["O", 0.0377, 0.749, 0.8433], ["O", 0.6107, 0.5799, 0.7117], ["O", 0.8397, 0.1069, 0.9219], ["O", 0.4603, 0.7309, 0.5573], ["O", 0.898, 0.8708, 0.4991], ["O", 0.8396, 0.0537, 0.7905], ["O", 0.7999, 0.6012, 0.8894], ["O", 0.2767, 0.033, 0.5704], ["O", 0.7374, 0.2616, 0.5225], ["O", 0.4262, 0.2562, 0.9529], ["O", 0.835, 0.0428, 0.575], ["O", 0.1307, 0.8382, 0.5884], ["Hf", 0.7544, 0.2507, 0.8995], ["O", 0.5605, 0.9548, 0.8036], ["O", 0.7229, 0.56, 0.8011], ["Ta", 0.0914, 0.6461, 0.7926], ["Ta", 0.6375, 0.6585, 0.9196], ["Ta", 0.6905, 0.6818, 0.7592], ["Hf", 0.9435, 0.4915, 0.6972], ["O", 0.0344, 0.7722, 0.7516], ["O", 0.6895, 0.3623, 0.8459], ["Hf", 0.3978, 0.6116, 0.8458], ["O", 0.526, 0.9562, 0.8983], ["Hf", 0.0043, 0.0064, 0.9276], ["O", 0.6476, 0.0619, 0.9691], ["Hf", 0.6941, 0.9833, 0.7527], ["O", 0.067, 0.0568, 0.6119], ["O", 0.7562, 0.1282, 0.717], ["O", 0.3561, 0.4956, 0.7252], ["O", 0.7901, 0.2171, 0.6297], ["O", 0.5248, 0.1796, 0.7877], ["O", 0.2467, 0.075, 0.6867], ["Ta", 0.4996, 0.4303, 0.7062], ["O", 0.4841, 0.7199, 0.9385], ["O", 0.9884, 0.2551, 0.5614], ["O", 0.9086, 0.3708, 0.9675], ["O", 0.1134, 0.8743, 0.684], ["Hf", 0.9454, 0.7864, 0.6873], ["O", 0.5098, 0.6716, 0.7876], ["O", 0.0459, 0.1784, 0.9532], ["O", 0.2091, 0.2499, 0.6148], ["O", 0.222, 0.5539, 0.8166], ["O", 0.2422, 0.7579, 0.7796], ["Hf", 0.1544, 0.1696, 0.557], ["Hf", 0.5145, 0.8842, 0.6704], ["O", 0.6368, 0.9898, 0.6432], ["Hf", 0.052, 0.3426, 0.9139], ["O", 0.1745, 0.2613, 0.874], ["O", 0.3518, 0.8471, 0.7147], ["O", 0.6588, 0.1168, 0.8712], ["Hf", 0.3736, 0.1372, 0.7315], ["Ta", 0.6562, 0.5795, 0.6453], ["O", 0.0597, 0.0325, 0.5213], ["O", 0.5282, 0.467, 0.6451], ["O", 0.6763, 0.5709, 0.582], ["Hf", 0.1707, 0.1121, 0.8211], ["O", 0.4519, 0.2718, 0.699], ["Ta", 0.8273, 0.4956, 0.8446], ["O", 0.3637, 0.4942, 0.8942], ["Hf", 0.9824, 0.9216, 0.5704], ["Hf", 0.928, 0.9069, 0.8207], ["O", 0.0053, 0.6338, 0.6662], ["Hf", 0.3498, 0.8833, 0.9058], ["Ta", 0.9073, 0.1879, 0.7484], ["O", 0.2115, 0.3017, 0.7127], ["O", 0.8965, 0.3455, 0.8742], ["O", 0.0968, 0.5169, 0.746], ["O", 0.3761, 0.8894, 0.9749], ["O", 0.0841, 0.9747, 0.7828], ["O", 0.1283, 0.6274, 0.9707], ["O", 0.5667, 0.5949, 0.869], ["O", 0.8319, 0.6573, 0.7244], ["O", 0.4009, 0.8004, 0.8455], ["O", 0.8832, 0.9346, 0.9806], ["Hf", 0.246, 0.4127, 0.7669], ["O", 0.4597, 0.2564, 0.8623], ["O", 0.5116, 0.0246, 0.7188], ["Ta", 0.0969, 0.6745, 0.9114], ["O", 0.9922, 0.136, 0.6974], ["O", 0.2842, 0.2346, 0.7866], ["O", 0.8981, 0.8775, 0.6297], ["O", 0.9574, 0.5459, 0.8116], ["O", 0.198, 0.3888, 0.9502], ["O", 0.6998, 0.8156, 0.9328], ["Ta", 0.1252, 0.232, 0.6671], ["Ta", 0.545, 0.3369, 0.8111], ["O", 0.6673, 0.5566, 0.9656], ["O", 0.6007, 0.3831, 0.7547], ["O", 0.3033, 0.0012, 0.7766], ["O", 0.4132, 0.4426, 0.8075], ["O", 0.7958, 0.4982, 0.6586], ["O", 0.0227, 0.3631, 0.662], ["O", 0.048, 0.52, 0.8947], ["O", 0.8312, 0.9217, 0.8754], ["O", 0.7765, 0.8186, 0.7893], ["O", 0.5127, 0.5013, 0.5083], ["Hf", 0.4885, 0.0763, 0.8462], ["O", 0.0368, 0.2045, 0.7902], ["Ta", 0.8327, 0.2103, 0.5704], ["Ta", 0.7004, 0.9788, 0.9134], ["Ta", 0.5785, 0.6298, 0.5369], ["O", 0.9021, 0.4259, 0.4809], ["O", 0.6121, 0.7424, 0.6474], ["O", 0.681, 0.7125, 0.5011], ["O", 0.1863, 0.9735, 0.9409], ["Hf", 0.7987, 0.0376, 0.6527], ["O", 0.1245, 0.6309, 0.4817], ["Hf", 0.2113, 0.9515, 0.6303], ["O", 0.3875, 0.8919, 0.6228], ["O", 0.3331, 0.8554, 0.4872], ["O", 0.5963, 0.8211, 0.7329], ["O", 0.8798, 0.35, 0.7423]]}, "definitions": "The barrier for holes is the channel's valence edge less the insulator's, and that for electrons is the insulator's conduction edge less the channel's. By our own rule, the glass's valence edge passes over one filled level for every 20 anions, which in oxides usually puts it 0.2 to 0.7 eV under the highest, and with nitrogen can put it further. Its conduction edge passes over up to as many empty levels that are spread over fewer than ten atoms.", "run_times": ["r²SCAN and HSE06 on the channel's crystal in our DFT code (8 atoms): 49 s on 16 vCPUs (AMD EPYC).", "melt, quench and vibrations of the glass with PET-MAD, 6 runs (96 atoms): 2,324 to 2,488 s each on 4 vCPUs (AMD EPYC).", "r²SCAN relaxation of the glass in our DFT code, 6 runs (96 atoms): 133 to 468 s each on 16 vCPUs (AMD EPYC, Intel Xeon).", "levels of the glass in our DFT code, once with HSE06 and twice with dielectric-dependent PBE0, 6 runs (96 atoms): 323 to 641 s each on 16 vCPUs (AMD EPYC, Intel Xeon).", "melt and quench of the insulator on the channel with PET-MAD, 10 runs (212 atoms): 892 to 2,143 s each on 16 vCPUs (AMD EPYC).", "r²SCAN relaxation of the stack in our DFT code, 10 runs (212 atoms): 195 to 753 s each on 16 vCPUs (AMD EPYC, Intel Xeon)."]}